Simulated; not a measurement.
{"formula": "MnCu4Au", "space_group": "Pmmm", "property": "electric field gradients and quadrupole couplings", "method": {"name": "r²SCAN", "program": "dft", "known_error": "These runs use the DFT code's usual PAW data, as the ground state did."}, "notes": ["The gradients are for atoms at rest. Vzz is the tensor's principal value of largest size. A coupling is the size of eQVzz/h, for the isotope's tabulated quadrupole moment Q (Stone, IAEA, INDC(NDS)-0833, 2021). A site's number counts its element's sites in the structure's order.", "Spin–orbit coupling is left out, which can move the gradients at and beside Au. In our tests it moved some heavy elements' by next to nothing, and Bi's in Bi₂Se₃ by over half.", "At Mn, Cu1 and Cu2, a coarser mesh of k-points may change the gradient by up to a quarter, or by 0.04 × 10²¹ V/m² where it is small.", "The remaining notes are on the crystal's structure and ground state.", "r²SCAN can give a metal moments that are too large, or that the real one lacks, and can choose the wrong order."], "caution": "Some of these results are doubtful; see the notes after them.", "values": {"sites": {"Mn": {"Vzz_1e21_V_per_m2": -1.35, "asymmetry": 0.14, "isotope": "55Mn", "quadrupole_coupling_size_MHz": 10.8, "highest_NQR_line_MHz": 3.22}, "Cu1": {"Vzz_1e21_V_per_m2": 0.89, "asymmetry": 0.12, "isotope": "63Cu", "quadrupole_coupling_size_MHz": 4.72, "highest_NQR_line_MHz": 2.37}, "Cu2": {"Vzz_1e21_V_per_m2": -1.22, "asymmetry": 0.19, "isotope": "63Cu", "quadrupole_coupling_size_MHz": 6.49, "highest_NQR_line_MHz": 3.27}, "Au": {"Vzz_1e21_V_per_m2": 9.93, "asymmetry": 0.97, "isotope": "197Au", "quadrupole_coupling_size_MHz": 131, "highest_NQR_line_MHz": 75.4}}}, "structure": {"cell": {"a": 2.752, "b": 3.471, "c": 8.236}, "sites": [["Mn", "1a", 0, 0, 0], ["Cu", "2q", 0, 0, 0.316], ["Cu", "2t", 0.5, 0.5, 0.1654], ["Au", "1h", 0.5, 0.5, 0.5]], "relaxed_in": "r²SCAN", "starting_structure": "a calculated one from the Alexandria database"}, "ground_state": {"method": "r²SCAN", "program": "dft", "energy_above_hull_meV_per_atom": 95, "magnetic_order": "antiferromagnetic"}, "notes_on_the_results": {"notes": ["By Löwdin's projections in the DFT code, Au's d orbitals hold 9.75 electrons, and dxy + dx²−y² − (dxz + dyz)/2 − dz² is −0.02, with z along the axis of Vzz. These counts move charge from anions to cations, so they compare only between sites with like neighbours, and to about 0.03 electron. A positive imbalance makes Vzz more positive, but uneven p orbitals, which aren't counted, often outweigh it.", "The gradient at Au is less sure than the known error says. Those of linear gold(I) were 11 to 38% too small, and those of square-planar gold(III) up to 1.9 mm/s off, most of all where the measured one is near zero.", "The gradients are those of the magnetic state, whose order, uneven filling of the orbitals or slight distortion can give a site a gradient or an asymmetry that the structure's symmetry forbids. Where it makes a site's atoms differ, the largest is given. Vzz runs from ±9.59 to 9.93 at Au and from −1.22 to +0.42 at Cu2. An NQR line leaves out the hyperfine field of that order, which would split it.", "Where the asymmetry is near 1, Vzz's sign and axis say little.", "The remaining notes are on the crystal's structure and ground state.", "In its magnetic order, a distortion shifts atoms by up to 0.03 Å, which is averaged out in the structure that is given."]}, "run_times": {"this_property": ["r²SCAN single point with electric field gradients (24 atoms, 624 k-points, spin-polarised): 6.0 min on 16 vCPUs (Intel Xeon).", "r²SCAN single point with electric field gradients on a coarser k-mesh as a check (24 atoms, 270 k-points, spin-polarised): 2.2 min on 16 vCPUs (Intel Xeon).", "r²SCAN single point (24 atoms, 336 k-points, spin-polarised): 6.0 min on 16 vCPUs (Intel Xeon).", "Together these used 3.8 vCPU-hours."]}}